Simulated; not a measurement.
{"formula": "CrV2O4", "space_group": "I4_1/a", "property": "effective masses", "method": {"name": "r²SCAN+U without spin–orbit coupling or phonons, as the bare bands' conductivity masses, averaged over each edge's carriers at 300 K", "program": "The DFT code and BoltzTraP2 26.3.1"}, "notes": ["A carrier's mass is the harmonic mean over directions.", "The distance to the next band is the least at one k-point, among the states within 0.1 eV of the edge.", "A density-of-states mass is that of one band with both spins which would hold as many carriers.", "The moments are held in their order, which a real crystal may have lost at 300 K. Another order, even of nearly the same energy, can halve or double a heavy mass.", "These masses can depend strongly on the U, and with the same U two codes differed by a quarter in one of our tests. Real carriers in such a crystal may hop as small polarons, which are left out.", "Coordinates of k are in the reciprocal axes of the conventional cell.", "The remaining notes are on the crystal's structure and ground state.", "In our tests on oxides, the gap in r²SCAN with a U missed measured ones by 0.5 eV on average, and was about as often too wide as too narrow.", "r²SCAN+U can choose the wrong magnetic order, or give one to a crystal that really has none.", "With a U, an order of the d orbitals can distort a crystal far more than it really does."], "caution": "Some of these results are doubtful; see the notes after them.", "values": {"electron_mass_mₑ": 4.5, "electron_masses_by_direction_mₑ": {"in the ab plane": 6.5, "along c": 2.8}, "electron_density_of_states_mass_mₑ": 4.7, "effective_density_of_conduction_states_at_300_K_per_cm3": 2.5e+20, "conduction_bottom_at": "near k = (0, 0, 0.81)", "distance_to_the_next_conduction_band_of_its_spin_eV": 0.0, "distance_to_the_conduction_bottom_of_the_other_spin_eV": 0.3, "hole_mass_mₑ": 4.3, "hole_masses_by_direction_mₑ": {"in the ab plane": 3.6, "along c": 7.0}, "hole_density_of_states_mass_mₑ": 6.7, "effective_density_of_valence_states_at_300_K_per_cm3": 4.3e+20, "valence_top_at": "near k = (0, 0, 0.31)", "distance_to_the_next_valence_band_of_its_spin_eV": 0.0, "distance_to_the_valence_top_of_the_other_spin_eV": "over 3"}, "structure": {"origin_choice": 2, "cell": {"a": 6.314, "c": 7.484}, "sites": [["Cr", "4a", 0, 0.25, 0.125], ["V", "8d", 0, 0, 0.5], ["O", "16f", 0.0067, 0.044, 0.7653]], "relaxed_in": "r²SCAN+U (U = 1 eV on Cr and 1 eV on V)", "starting_structure": "a calculated one from the Open Quantum Materials Database"}, "ground_state": {"method": "r²SCAN+U", "program": "dft", "energy_above_hull_meV_per_atom": 94, "magnetic_order": "ferromagnetic"}, "notes_on_the_results": {"notes": ["Holes, whose edge lies at a point near k = (0, 0, 0.31): 3.61 mₑ in the ab plane and 7.00 along c, with a harmonic mean of 4.30. Their density-of-states mass, that of one band with both spins which would hold as many carriers as all their valleys do, is 6.67 mₑ. Two bands of one spin meet at the edge, to within 5 meV. The other spin's edge lies about 3.26 eV lower.", "HSE06 puts the conduction bottom at Γ, so the electrons' masses may differ from these.", "The gap of these bands, 0.58 eV, is well under HSE06's, 1.86, but HSE06 can overstate the gaps of such compounds, so either may be the nearer.", "The real crystal may be a metal, without these band edges.", "The remaining notes are on the crystal's structure and ground state.", "The crystal's structure is within 0.1 Å of space group I4_1/amd.", "The crystal's relaxation began in space group I4_1/amd with 14 atoms in the primitive cell, and didn't keep that symmetry.", "Another structure of this formula, one built by analogy in space group Imma, lies 62 meV per atom below the crystal.", "The lowest calculated mixture of competing phases rests on the fitted energy of Cr, with which that metal's compounds are usually off by 0.1 eV for each of its atoms, and seldom by over 0.3. Alloys and other metal-rich compounds of Cr are left out in r²SCAN+U, and one of them might lower the mixture."], "on_the_method": {"known_error": "We have no test on magnets or on bands as narrow as its electrons' and holes', whose masses depend strongly on the functional and the U, and whose real carriers often hop as small polarons."}}, "run_times": {"this_property": ["r²SCAN+U single point with band energies, 7 runs (14 atoms, 288 k-points, spin-polarised): from 9 s (bands at 2 k-points) to 29 s (bands at 320 k-points) on 16 vCPUs, summing to 2.3 min.", "BoltzTraP2, band interpolation and Boltzmann transport (14 atoms, 11 bands, 555 irreducible k-points): 38 s on 4 vCPUs (AMD EPYC).", "Together these used 39 vCPU-minutes."]}}